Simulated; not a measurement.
{"formula": "AgCu3F6", "space_group": "C2/m", "property": "band gap", "method": {"name": "HSE06, without phonons or spin–orbit coupling", "program": "dft", "known_error": "In our tests HSE06 and r²SCAN disagreed on which magnets are half-metals, as on Co₂MnSi and Co₂FeSi, and we have no test of one spin's gap against measurement."}, "notes": ["HSE06 exaggerates a metal's splitting of the spins, and can make a half-metal of one that really has no such gap, or no moments.", "The calculation keeps the crystal's symmetry, so it could miss a gap that needs orbitals or charges to order, or atoms to pair.", "The remaining notes are on the crystal's structure and ground state.", "Without a U, r²SCAN can turn an insulating oxide or halide with moments into a metal.", "r²SCAN can give a metal moments that are too large, or that the real one lacks, and can choose the wrong order."], "caution": "The crystal's structure or ground state is in some doubt; see the notes after the results.", "structure": {"cell": {"a": 10.783, "b": 7.244, "c": 3.197, "beta": 92.26}, "sites": [["Ag", "2a", 0, 0, 0], ["Cu", "2b", 0, 0.5, 0], ["Cu", "4f", 0.25, 0.25, 0.5], ["F", "4i", 0.1835, 0, 0.474], ["F", "8j", 0.1204, 0.3075, 0.8974]], "relaxed_in": "r²SCAN", "starting_structure": "a calculated one from the Alexandria database"}, "values": {"band_gap_eV": 0.0, "gap_of_one_spin_eV": 2.39, "sizes_of_the_largest_moments_within_atomic_spheres_μB": {"Cu": 0.71}}, "ground_state": {"method": "r²SCAN", "program": "dft", "energy_above_hull_meV_per_atom": 73, "band_gap_eV": 0.0, "magnetic_order": "ferromagnetic", "kind_of_order_is_decided_in_this_method": false}, "notes_on_the_results": {"notes": ["It is a half-metal in HSE06: the majority spin has a gap of 2.39 eV, with the Fermi level about 1.8 eV above the gap's lower edge.", "In r²SCAN it is a half-metal too.", "The remaining notes are on the crystal's structure and ground state.", "The crystal's relaxation began in space group Cmmm with 10 atoms in the primitive cell, and didn't keep that symmetry.", "The magnetic order is undecided, since the lowest states are too close to rank with confidence.", "The ground state's Fermi level lies about 0.3 eV above a gap of about 0.6 eV, with 1 electron between them for every 10 atoms."]}, "run_times": {"this_property": ["HSE06 single point with band energies, 2 runs (10 atoms, 135 k-points, bands at 14 k-points, spin-polarised): 17 to 36 min each on 16 vCPUs (AMD EPYC).", "PBEsol+U single point, 2 runs (10 atoms, 24 k-points, spin-polarised): 7 to 9 s each on 4 vCPUs (AMD EPYC).", "PBEsol+U search for the lowest filling of the orbitals (10 atoms, 24 k-points, spin-polarised, light settings): 68 s on 4 vCPUs (AMD EPYC).", "Together these used 14 vCPU-hours."]}}